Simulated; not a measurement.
{"formula": "TiF4", "space_group": "Pnma", "property": "relaxed structure and formation energy", "method": {"name": "r²SCAN+rVV10", "program": "dft", "known_error": "On crystals of molecules or chains in our tests, it missed measured formation enthalpies by 0.07 eV per atom and volumes by 3% on average; but in 131 F-rich crystals, r²SCAN+rVV10, mostly without a U, made every volume smaller than the measured one, by 6% on average. Its competing phases and elements may have used any of our builds. Put on one zero, their energies agreed within 0.13 meV per atom in nine of ten, but about one magnetic run in fifty ended in another state."}, "notes": ["A learned potential took the relaxation's first steps, and DFT finished it. No distortion of lower symmetry was looked for, except any that an order of spins or orbitals brings, so the crystal may be unstable against one.", "The hull is built from a list of measured and predicted phases of these elements, in the same method. Most of those were relaxed by a learned potential and then loosely by DFT, which in a few left the potential's cell as it was.", "In our tests the cohesive energies of 22 transition metals missed by 0.4 eV per atom on average, and a compound carries its elements' errors in proportion.", "A label such as Ti1 counts that element's sites, in the structure's order.", "A real form can lie above another if it is made at high pressure or temperature. DFT can also misrank two forms, as r²SCAN puts rutile above anatase, and hcp Co above bcc.", "The gap of a halide in r²SCAN+rVV10 is typically 25 to 35% too narrow, by our tests."], "values": {"formation_energy_eV_per_atom": -3.647, "energy_above_hull_meV_per_atom": 9, "cohesive_energy_eV_per_atom": 5.34, "band_gap_eV": 4.82, "gap_is_direct": true, "least_direct_gap_eV": 4.82, "density_g_per_cm3": 3.07, "volume_Å3_per_atom": 13.38, "magnetic_order": "none", "dimensions_of_bonding": 1, "is_polar": false, "nearest_neighbours_Å": {"Ti–F": 1.73}, "neighbours": {"Ti1, Ti2 and Ti3": "6 F at 1.73 to 1.99 Å [TiF₆ octahedron, uneven bonds, angles 80 to 102°]", "F1, F3, F4, F8, F9 and F12": "1 Ti at 1.73 to 1.75 Å", "F2, F5, F6, F7, F10 and F11": "2 Ti at 1.94 to 1.99 Å (159 to 170° apart)"}, "shortest_distances_of_other_pairs_Å": {"Ti–Ti": 3.86}, "lowest_mixture_of_other_formulas": [{"formula": "TiF3", "space_group": "C2/c", "share_of_atoms": 0.533, "formation_energy_eV_per_atom": -3.669, "structure_is_from": "the Materials Project"}, {"formula": "TiF6", "space_group": "C2/c", "share_of_atoms": 0.467, "formation_energy_eV_per_atom": -2.508, "structure_is_from": "the Materials Project"}], "energy_above_that_mixture_meV_per_atom": -520}, "measured": ["Measured: cohesive energy 5.06 eV per atom (heats of formation).", "Measured: density 2.798 g/cm³ (293.7 K).", "Measured: formation enthalpy -1649 kJ/mol, or -3.418 eV/atom (298 K, fluorine bomb calorimetry).", "Measured: formation enthalpy -1649.3 kJ/mol (298.15 K)."], "structure": {"cell": {"a": 22.131, "b": 3.859, "c": 9.401}, "sites": [["Ti", "4c", 0.0732, 0.25, 0.1434], ["Ti", "4c", 0.0983, 0.25, 0.5522], ["Ti", "4c", 0.2366, 0.25, 0.297], ["F", "4c", 0.0242, 0.25, 0.6169], ["F", "4c", 0.0694, 0.25, 0.3549], ["F", "4c", 0.0895, 0.25, 0.9633], ["F", "4c", 0.1386, 0.25, 0.7114], ["F", "4c", 0.1606, 0.25, 0.1847], ["F", "4c", 0.1769, 0.25, 0.4511], ["F", "4c", 0.2715, 0.25, 0.7992], ["F", "4c", 0.2753, 0.25, 0.1348], ["F", "4c", 0.296, 0.25, 0.4189], ["F", "4c", 0.3997, 0.25, 0.0345], ["F", "4c", 0.4218, 0.25, 0.6605], ["F", "4c", 0.4943, 0.25, 0.365]], "relaxed_in": "r²SCAN+rVV10", "before_relaxation": {"source": "a calculated one from the Materials Project", "space_group": "Pnma", "cell": {"a": 22.357, "b": 3.869, "c": 9.502}, "sites": [["Ti", "4c", 0.0739, 0.25, 0.1483], ["Ti", "4c", 0.0984, 0.25, 0.5539], ["Ti", "4c", 0.2357, 0.25, 0.3018], ["F", "4c", 0.0242, 0.25, 0.6158], ["F", "4c", 0.07, 0.25, 0.3575], ["F", "4c", 0.0903, 0.25, 0.9688], ["F", "4c", 0.1372, 0.25, 0.7142], ["F", "4c", 0.1607, 0.25, 0.1901], ["F", "4c", 0.1765, 0.25, 0.4552], ["F", "4c", 0.2722, 0.25, 0.804], ["F", "4c", 0.2754, 0.25, 0.1418], ["F", "4c", 0.2946, 0.25, 0.4238], ["F", "4c", 0.3993, 0.25, 0.0369], ["F", "4c", 0.4211, 0.25, 0.6648], ["F", "4c", 0.4953, 0.25, 0.3622]]}}, "notes_on_the_results": {"notes": ["Through its 6 F, each Ti shares corners with 4 Ti (Ti–F–Ti 159 to 170°).", "The strongest bonds, judged by their lengths, form chains, and the shortest contact between those is F–F at 2.61 Å.", "The formation energy is relative to ω-Ti (lower in r²SCAN+rVV10 than its usual form) and F₂ molecules.", "The crystal lies 9 meV per atom above another structure of this formula, one from our own calculations in space group P-42_1m. That structure has a formation energy of −3.656 eV per atom and 12.2 Å³ per atom, and is listed with 10 atoms in its primitive cell. On its own mesh of k-points, that structure's gap is 5.2 eV in r²SCAN+rVV10.", "The relaxed crystal is itself among the listed phases, one from the Materials Project, and the Materials Project or the COD lists a sample in its space group.", "No moments survive from a start with parallel spins.", "The band gap is direct, at Γ. The valence bands are as high at the zone-boundary point k = (0.5, 0, 0), to within 0.01 eV. Here k is in the reciprocal axes of the conventional cell."]}, "run_times": {"relaxation_and_ground_state": ["The learned potential PET-MAD, first guess at the structure, which DFT may not use (60 atoms): 20 s on 4 vCPUs (Intel Xeon).", "r²SCAN+rVV10 single point (60 atoms, 12 k-points, spin-polarised): 19 s on 16 vCPUs (AMD EPYC).", "r²SCAN+rVV10 relaxation, 2 runs (60 atoms): 35 s (12 k-points, 7 steps) and 46 s (48 k-points, 2 steps) on 16 vCPUs (AMD EPYC).", "r²SCAN+rVV10 single point with band energies, 3 runs (60 atoms, 12 k-points): from 13 s (bands at 6 k-points) to 43 s (bands at 49 k-points) on 16 vCPUs (AMD EPYC), summing to 74 s.", "Together these used 48 vCPU-minutes."]}}